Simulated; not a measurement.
{"formula": "PbSe", "space_group": "Fm-3m", "property": "the optical frequencies, with the atoms that move in each", "method": {"name": "lattice dynamics at Γ, starting from the crystal as relaxed in revPBE+D3", "program": "our DFT code", "run_in": "revPBE+D3", "as_run": ["Our DFT code calculated the vibrations at Γ by perturbation theory in revPBE+D3, for the relaxed crystal."], "in_general": "The harmonic frequencies at the zone centre of the primitive cell are calculated in the ground state's own method and magnetic order, for a metal or an insulator. They leave out the longitudinal shift, anharmonicity and the rest of the zone, so they can't show that a crystal is stable. Against 15 or more crystals' measurements, r²SCAN's and HSE06's highest frequency was typically 2 or 3% off, more if soft. Our DFT code gives the force constants, or VASP the forces on displaced atoms, from which our own scripts take them. The scripts impose the crystal's symmetry and the acoustic sum rule, and find the modes."}, "notes": ["Our DFT code calculated the vibrations at Γ by perturbation theory in revPBE+D3, for the relaxed crystal."], "structure": {"cell": {"a": 6.11}, "sites": [["Pb", "4a", 0, 0, 0], ["Se", "4b", 0.5, 0.5, 0.5]], "relaxed_in": "revPBE+D3", "starting_structure": "a measured one from the Crystallography Open Database"}, "values": {"lowest_optical_vibration_at_Γ_in_cm⁻¹": 60, "highest_vibration_at_Γ_without_the_longitudinal_shift_in_cm⁻¹": 60}, "notes_on_the_results": {"notes": ["Optical vibrations at Γ in cm⁻¹: 60 (×3). Its kinetic energy is 72% Se and 28% Pb. In a polar crystal these are the transverse frequencies.", "Each element's frequency in cm⁻¹, if one of its atoms moved in every primitive cell, all in step, with the other atoms held, as a root mean square over sites and directions: Pb 32 and Se 51. The root mean square of all the frequencies at Γ, with the three acoustic ones as zero, is 43 cm⁻¹."]}, "run_times": {"this_calculation": ["Our DFT code, revPBE+D3 DFPT Γ-point phonons with their ground state (2 atoms, 9×9×9 k-mesh): 7 s on 4 vCPUs (Intel Xeon)."]}}